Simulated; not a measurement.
{"series": "Atoms on a site of S, in monolayer HfS₂", "what_changes": "what is put in", "about": "These values are gathered from the members' own records, and the series may have further members that aren't given here. A pair of members is compared in the methods that have both. The methods disagree on it if two put it in opposite orders, each by more than any stated margin, and it's otherwise too close to tell if one is within that margin. Signs are counted likewise. A percentage is null where the mean size is within the margin. Agreement between methods doesn't show that they're right.", "quantities": [{"quantity": "the neutral defect's formation energy, with every element from its own phase, in eV", "methods_and_checks": ["Plane-wave DFT in our DFT code, of single defects or pairs in free-standing monolayers, in cells of 72 to 252 sites at Γ, with no spin–orbit coupling. Each charge's lowest shape and spin was searched for, and charged cells are corrected to a lone defect. HSE06, r²SCAN+rVV10 and rev-vdW-DF2 are relaxed on their own lattices. The screened hybrid, whose exact exchange follows the sheet's screening, is a single point on HSE06's structure. X_Y is X on a site of Y, v a vacancy, ad an adatom and i an interstitial. The levels missed their lab check, by about 15% of the gap against 12 that were measured on substrates, and ordered those no better than chance. HSE06's type of doping was right in 24 of 26 cases. No formation energy was checked against a measurement."], "members": [{"member": "v_S", "note": "A carrier spreads over the cell, so this value depends on the cell's size. In r²SCAN+rVV10 it moves by +0.26 eV from Γ to the zone's boundary.", "HSE06": 4.03, "r²SCAN+rVV10": 3.91, "rev-vdW-DF2": 3.3}, {"member": "H_S", "note": "A carrier spreads over the cell, so this value depends on the cell's size. In r²SCAN+rVV10 it moves by +0.13 eV from Γ to the zone's boundary.", "HSE06": 2.87, "r²SCAN+rVV10": 2.77, "rev-vdW-DF2": 2.42}, {"member": "B_S", "note": "A carrier spreads over the cell, so this value depends on the cell's size. In r²SCAN+rVV10 it moves by +0.17 eV from Γ to the zone's boundary.", "HSE06": 5.81, "r²SCAN+rVV10": 5.78, "rev-vdW-DF2": 5.23}, {"member": "C_S", "note": "At the charge 0 the same atoms were 0.1 eV lower as another defect, in HSE06, which isn't counted.", "HSE06": 5.33, "r²SCAN+rVV10": 5.36, "rev-vdW-DF2": 5.0}, {"member": "N_S", "note": "A carrier spreads over the cell, so this value depends on the cell's size. In r²SCAN+rVV10 it moves by +0.22 eV from Γ to the zone's boundary.", "HSE06": 2.22, "r²SCAN+rVV10": 1.65, "rev-vdW-DF2": 1.33}, {"member": "O_S", "HSE06": -2.32, "r²SCAN+rVV10": -2.54, "rev-vdW-DF2": -2.58}, {"member": "F_S", "note": "A carrier spreads over the cell, so this value depends on the cell's size. In r²SCAN+rVV10 it moves by +0.09 eV from Γ to the zone's boundary.", "HSE06": -1.66, "r²SCAN+rVV10": -2.0, "rev-vdW-DF2": -2.1}, {"member": "Na_S", "note": "A carrier spreads over the cell, so this value depends on the cell's size. In r²SCAN+rVV10 it moves by +0.19 eV from Γ to the zone's boundary.", "HSE06": 3.1, "r²SCAN+rVV10": 2.9, "rev-vdW-DF2": 2.45}, {"member": "Al_S", "note": "A carrier spreads over the cell, so this value depends on the cell's size. In r²SCAN+rVV10 it moves by +0.22 eV from Γ to the zone's boundary.", "HSE06": 5.13, "r²SCAN+rVV10": 4.99, "rev-vdW-DF2": 4.18}, {"member": "Si_S", "note": "At the charge 0, r²SCAN+rVV10 has another shape or spin than HSE06, and rev-vdW-DF2 starts from that.", "HSE06": 5.26, "r²SCAN+rVV10": 5.32, "rev-vdW-DF2": 4.91}, {"member": "P_S", "note": "In rev-vdW-DF2 a carrier spreads over the cell, unlike in HSE06.", "HSE06": 3.12, "r²SCAN+rVV10": 3.11, "rev-vdW-DF2": 2.88}, {"member": "Cl_S", "note": "A carrier spreads over the cell, so this value depends on the cell's size. In r²SCAN+rVV10 it moves by +0.09 eV from Γ to the zone's boundary.", "HSE06": 0.18, "r²SCAN+rVV10": -0.23, "rev-vdW-DF2": -0.35}, {"member": "Ti_S", "note": "The defect overlaps its images, so this value depends on the cell's size. In r²SCAN+rVV10 it moves by +0.21 eV from Γ to the zone's boundary. At the charge 0 the same atoms were 0.5 eV lower as another defect, in HSE06, which isn't counted.", "HSE06": 4.61, "r²SCAN+rVV10": 4.79, "rev-vdW-DF2": 4.51}, {"member": "V_S", "note": "Its reservoir is a metal that HSE06 suits poorly. A carrier spreads over the cell, so this value depends on the cell's size. In r²SCAN+rVV10 it moves by +0.20 eV from Γ to the zone's boundary.", "HSE06": 4.66, "r²SCAN+rVV10": 5.42, "rev-vdW-DF2": 5.41}, {"member": "Cr_S", "note": "Its reservoir is a metal that HSE06 suits poorly. A carrier spreads over the cell, so this value depends on the cell's size. In r²SCAN+rVV10 it moves by +0.16 eV from Γ to the zone's boundary.", "HSE06": 4.76, "r²SCAN+rVV10": 5.2, "rev-vdW-DF2": 5.3}, {"member": "Mn_S", "note": "Its reservoir is a metal that HSE06 suits poorly. The defect overlaps its images, so this value depends on the cell's size. In r²SCAN+rVV10 it moves by +0.21 eV from Γ to the zone's boundary. In r²SCAN+rVV10 a carrier spreads over the cell, unlike in HSE06.", "HSE06": 4.38, "r²SCAN+rVV10": 4.64, "rev-vdW-DF2": 4.84}, {"member": "Fe_S", "note": "Its reservoir is a metal that HSE06 suits poorly. The defect overlaps its images, so this value depends on the cell's size. In r²SCAN+rVV10 it moves by +0.13 eV from Γ to the zone's boundary. At the charge 0, r²SCAN+rVV10 has another shape or spin than HSE06, and rev-vdW-DF2 starts from that.", "HSE06": 4.78, "r²SCAN+rVV10": 5.27, "rev-vdW-DF2": 4.86}, {"member": "Co_S", "note": "Its reservoir is a metal that HSE06 suits poorly. A carrier spreads over the cell, so this value depends on the cell's size. In r²SCAN+rVV10 it moves by +0.16 eV from Γ to the zone's boundary. At the charge 0 the same atoms were 0.6 eV lower as another defect, in r²SCAN+rVV10, which isn't counted.", "HSE06": 4.43, "r²SCAN+rVV10": 5.09}, {"member": "Ni_S", "note": "Its reservoir is a metal that HSE06 suits poorly.", "HSE06": 4.11, "r²SCAN+rVV10": 4.29, "rev-vdW-DF2": 3.64}, {"member": "Cu_S", "note": "A carrier spreads over the cell, so this value depends on the cell's size. In r²SCAN+rVV10 it moves by +0.16 eV from Γ to the zone's boundary.", "HSE06": 4.2, "r²SCAN+rVV10": 4.44, "rev-vdW-DF2": 3.7}, {"member": "Ga_S", "note": "A carrier spreads over the cell, so this value depends on the cell's size. In r²SCAN+rVV10 it moves by +0.17 eV from Γ to the zone's boundary.", "HSE06": 4.53, "r²SCAN+rVV10": 4.58, "rev-vdW-DF2": 3.73}, {"member": "Ge_S", "HSE06": 4.79, "r²SCAN+rVV10": 4.77, "rev-vdW-DF2": 4.36}, {"member": "As_S", "HSE06": 3.21, "r²SCAN+rVV10": 3.19, "rev-vdW-DF2": 3.0}, {"member": "Se_S", "HSE06": 0.34, "r²SCAN+rVV10": 0.41, "rev-vdW-DF2": 0.45}, {"member": "Br_S", "note": "A carrier spreads over the cell, so this value depends on the cell's size. In r²SCAN+rVV10 it moves by +0.09 eV from Γ to the zone's boundary.", "HSE06": 0.61, "r²SCAN+rVV10": 0.49, "rev-vdW-DF2": 0.35}, {"member": "Y_S", "note": "The defect overlaps its images, so this value depends on the cell's size. In r²SCAN+rVV10 it moves by +0.24 eV from Γ to the zone's boundary. In r²SCAN+rVV10 and rev-vdW-DF2 a carrier spreads over the cell, unlike in HSE06.", "HSE06": 3.76, "r²SCAN+rVV10": 3.6, "rev-vdW-DF2": 2.99}, {"member": "Zr_S", "HSE06": 4.96, "r²SCAN+rVV10": 4.95, "rev-vdW-DF2": 4.55}, {"member": "Nb_S", "HSE06": 5.89, "r²SCAN+rVV10": 6.06, "rev-vdW-DF2": 5.6}, {"member": "Mo_S", "HSE06": 6.48, "r²SCAN+rVV10": 6.68, "rev-vdW-DF2": 6.13}, {"member": "Ru_S", "note": "Its reservoir is a metal that HSE06 suits poorly. At the charge 0, r²SCAN+rVV10 has another shape or spin than HSE06, and rev-vdW-DF2 starts from that.", "HSE06": 5.08, "r²SCAN+rVV10": 5.61, "rev-vdW-DF2": 5.22}, {"member": "Pd_S", "note": "Its reservoir is a metal that HSE06 suits poorly.", "HSE06": 2.67, "r²SCAN+rVV10": 3.11, "rev-vdW-DF2": 2.72}, {"member": "Ag_S", "note": "A carrier spreads over the cell, so this value depends on the cell's size. In r²SCAN+rVV10 it moves by +0.16 eV from Γ to the zone's boundary.", "HSE06": 3.8, "r²SCAN+rVV10": 3.9, "rev-vdW-DF2": 3.28}, {"member": "In_S", "note": "A carrier spreads over the cell, so this value depends on the cell's size. In r²SCAN+rVV10 it moves by +0.17 eV from Γ to the zone's boundary.", "HSE06": 4.23, "r²SCAN+rVV10": 4.17, "rev-vdW-DF2": 3.49}, {"member": "Sn_S", "note": "The defect overlaps its images, so this value depends on the cell's size. In r²SCAN+rVV10 it moves by +0.21 eV from Γ to the zone's boundary. In r²SCAN+rVV10 and rev-vdW-DF2 a carrier spreads over the cell, unlike in HSE06. At the charge 0, r²SCAN+rVV10 has another shape or spin than HSE06, and rev-vdW-DF2 starts from that.", "HSE06": 4.57, "r²SCAN+rVV10": 4.45, "rev-vdW-DF2": 3.62}, {"member": "Sb_S", "HSE06": 3.56, "r²SCAN+rVV10": 3.58, "rev-vdW-DF2": 3.35}, {"member": "Te_S", "HSE06": 1.21, "r²SCAN+rVV10": 1.33, "rev-vdW-DF2": 1.29}, {"member": "I_S", "note": "A carrier spreads over the cell, so this value depends on the cell's size. In r²SCAN+rVV10 it moves by +0.09 eV from Γ to the zone's boundary.", "HSE06": 1.28, "r²SCAN+rVV10": 1.21, "rev-vdW-DF2": 1.01}, {"member": "La_S", "note": "The defect overlaps its images, so this value depends on the cell's size. In r²SCAN+rVV10 it moves by +0.17 eV from Γ to the zone's boundary. In r²SCAN+rVV10, rev-vdW-DF2 and r²SCAN+rVV10 in VASP a carrier spreads over the cell, unlike in HSE06. At the charge 0, r²SCAN+rVV10 has another shape or spin than HSE06, and rev-vdW-DF2 starts from that.", "HSE06": 3.11, "r²SCAN+rVV10": 2.94, "rev-vdW-DF2": 2.41}, {"member": "Hf_S", "HSE06": 5.58, "r²SCAN+rVV10": 5.59, "rev-vdW-DF2": 4.86}, {"member": "Ta_S", "note": "The defect overlaps its images, so this value depends on the cell's size. In r²SCAN+rVV10 it moves by +0.15 eV from Γ to the zone's boundary.", "HSE06": 6.73, "r²SCAN+rVV10": 6.86, "rev-vdW-DF2": 6.22}, {"member": "W_S", "note": "The defect overlaps its images, so this value depends on the cell's size. In r²SCAN+rVV10 it moves by +0.12 eV from Γ to the zone's boundary.", "HSE06": 7.63, "r²SCAN+rVV10": 7.82, "rev-vdW-DF2": 7.07}, {"member": "Re_S", "note": "Its reservoir is a metal that HSE06 suits poorly.", "HSE06": 7.23, "r²SCAN+rVV10": 7.49, "rev-vdW-DF2": 6.88}, {"member": "Pt_S", "note": "Its reservoir is a metal that HSE06 suits poorly.", "HSE06": 2.23, "r²SCAN+rVV10": 2.54, "rev-vdW-DF2": 2.2}, {"member": "Au_S", "note": "A carrier spreads over the cell, so this value depends on the cell's size. In r²SCAN+rVV10 it moves by +0.16 eV from Γ to the zone's boundary.", "HSE06": 3.08, "r²SCAN+rVV10": 3.07, "rev-vdW-DF2": 2.52}, {"member": "Pb_S", "note": "A carrier spreads over the cell, so this value depends on the cell's size. In r²SCAN+rVV10 it moves by +0.19 eV from Γ to the zone's boundary.", "HSE06": 4.32, "r²SCAN+rVV10": 4.11, "rev-vdW-DF2": 3.48}, {"member": "Bi_S", "HSE06": 3.68, "r²SCAN+rVV10": 3.71, "rev-vdW-DF2": 3.47}], "agreement": {"margin": 0.1, "all methods": {"on_each_member's_sign": {"agree": 45, "disagree": 1}, "on_each_pair's_order": {"agree": 930, "disagree": 44, "too_close_to_tell": 61}}, "r²SCAN+rVV10 against HSE06": {"on_each_member's_sign": {"agree": 45, "disagree": 1}, "on_each_pair's_order": {"agree": 967, "disagree": 21, "too_close_to_tell": 47}, "mean_difference": 0.0613, "mean_absolute_difference_as_percent_of_the_mean_size": 5.0, "mean_absolute_difference_in_changes_between_members_as_percent_of_their_mean_size": 12.9}, "rev-vdW-DF2 against HSE06": {"on_each_member's_sign": {"agree": 44, "disagree": 1}, "on_each_pair's_order": {"agree": 895, "disagree": 40, "too_close_to_tell": 55}, "mean_difference": -0.354, "mean_absolute_difference_as_percent_of_the_mean_size": 11.5, "mean_absolute_difference_in_changes_between_members_as_percent_of_their_mean_size": 18.6}}}, {"quantity": "the (+1/0) level, in eV above the middle of each method's own gap", "methods_and_checks": ["Plane-wave DFT in our DFT code, of single defects or pairs in free-standing monolayers, in cells of 72 to 252 sites at Γ, with no spin–orbit coupling. Each charge's lowest shape and spin was searched for, and charged cells are corrected to a lone defect. HSE06, r²SCAN+rVV10 and rev-vdW-DF2 are relaxed on their own lattices. The screened hybrid, whose exact exchange follows the sheet's screening, is a single point on HSE06's structure. X_Y is X on a site of Y, v a vacancy, ad an adatom and i an interstitial. The levels missed their lab check, by about 15% of the gap against 12 that were measured on substrates, and ordered those no better than chance. HSE06's type of doping was right in 24 of 26 cases. No formation energy was checked against a measurement."], "members": [{"member": "v_S", "note": "HSE06's gap is 2.18 eV. A carrier spreads over the cell, so this is a shallow, band-like level whose depth is mostly set by the cell's size, above all in the screened hybrid. In r²SCAN+rVV10 it moves by +0.08 eV from Γ to the zone's boundary.", "HSE06": 0.82, "screened hybrid": 0.85, "r²SCAN+rVV10": 0.58, "rev-vdW-DF2": 0.38}, {"member": "H_S", "note": "HSE06's gap is 2.18 eV. A carrier spreads over the cell, so this is a shallow, band-like level whose depth is mostly set by the cell's size, above all in the screened hybrid. In r²SCAN+rVV10 it moves by +0.07 eV from Γ to the zone's boundary.", "HSE06": 0.82, "screened hybrid": 0.84, "r²SCAN+rVV10": 0.58, "rev-vdW-DF2": 0.39}, {"member": "B_S", "note": "HSE06's gap is 2.18 eV. A carrier spreads over the cell, so this is a shallow, band-like level whose depth is mostly set by the cell's size, above all in the screened hybrid. In r²SCAN+rVV10 it moves by +0.08 eV from Γ to the zone's boundary.", "HSE06": 0.78, "screened hybrid": 0.8, "r²SCAN+rVV10": 0.56, "rev-vdW-DF2": 0.37}, {"member": "C_S", "note": "HSE06's gap is 2.18 eV. At the charge 0 the same atoms were 0.1 eV lower as another defect, in HSE06, which isn't counted.", "HSE06": -0.25, "screened hybrid": -0.25, "r²SCAN+rVV10": -0.3, "rev-vdW-DF2": -0.41}, {"member": "N_S", "note": "HSE06's gap is 2.18 eV. A carrier spreads over the cell at one of the two charges, so this value depends on the cell's size. In r²SCAN+rVV10 it moves by +0.14 eV from Γ to the zone's boundary.", "HSE06": -0.98, "screened hybrid": -1.17, "r²SCAN+rVV10": -1.52, "rev-vdW-DF2": -1.59}, {"member": "O_S", "note": "No such level was found in or near the gap."}, {"member": "F_S", "note": "HSE06's gap is 2.18 eV. A carrier spreads over the cell, so this is a shallow, band-like level whose depth is mostly set by the cell's size, above all in the screened hybrid. In r²SCAN+rVV10 it moves by +0.05 eV from Γ to the zone's boundary.", "HSE06": 0.85, "screened hybrid": 0.88, "r²SCAN+rVV10": 0.61, "rev-vdW-DF2": 0.41}, {"member": "Na_S", "note": "HSE06's gap is 2.18 eV. A carrier spreads over the cell, so this is a shallow, band-like level whose depth is mostly set by the cell's size, above all in the screened hybrid. In r²SCAN+rVV10 it moves by +0.05 eV from Γ to the zone's boundary.", "HSE06": 0.85, "screened hybrid": 0.88, "r²SCAN+rVV10": 0.61}, {"member": "Al_S", "note": "HSE06's gap is 2.18 eV. A carrier spreads over the cell, so this is a shallow, band-like level whose depth is mostly set by the cell's size, above all in the screened hybrid. In r²SCAN+rVV10 it moves by +0.10 eV from Γ to the zone's boundary.", "HSE06": 0.84, "screened hybrid": 0.86, "r²SCAN+rVV10": 0.58, "rev-vdW-DF2": 0.39}, {"member": "Si_S", "note": "HSE06's gap is 2.18 eV. A carrier spreads over the cell at one of the two charges, so this value depends on the cell's size. In r²SCAN+rVV10 it moves by -0.18 eV from Γ to the zone's boundary. At the charge +1, r²SCAN+rVV10 has another shape or spin than HSE06, and rev-vdW-DF2 starts from that. At the charge 0, r²SCAN+rVV10 has another shape or spin than HSE06, and rev-vdW-DF2 starts from that. In HSE06 the charge +1 is never the lowest (negative U).", "HSE06": 0.4, "screened hybrid": 0.26, "r²SCAN+rVV10": 0.4}, {"member": "P_S", "note": "HSE06's gap is 2.18 eV. In rev-vdW-DF2 a carrier spreads over the cell, unlike in HSE06. In HSE06 the charge 0 is never the lowest (negative U).", "HSE06": -0.26, "r²SCAN+rVV10": -0.53, "rev-vdW-DF2": -0.49}, {"member": "Cl_S", "note": "HSE06's gap is 2.18 eV. A carrier spreads over the cell, so this is a shallow, band-like level whose depth is mostly set by the cell's size, above all in the screened hybrid. In r²SCAN+rVV10 it moves by +0.07 eV from Γ to the zone's boundary.", "HSE06": 0.82, "screened hybrid": 0.85, "r²SCAN+rVV10": 0.58, "rev-vdW-DF2": 0.39}, {"member": "Ti_S", "note": "HSE06's gap is 2.18 eV. At the charge 0 the same atoms were 0.5 eV lower as another defect, in HSE06, which isn't counted.", "HSE06": 0.79, "screened hybrid": 0.79, "r²SCAN+rVV10": 0.57, "rev-vdW-DF2": 0.33}, {"member": "V_S", "note": "HSE06's gap is 2.18 eV. A carrier spreads over the cell, so this is a shallow, band-like level whose depth is mostly set by the cell's size, above all in the screened hybrid. In r²SCAN+rVV10 it moves by +0.07 eV from Γ to the zone's boundary.", "HSE06": 0.83, "screened hybrid": 0.84, "r²SCAN+rVV10": 0.59, "rev-vdW-DF2": 0.36}, {"member": "Cr_S", "note": "HSE06's gap is 2.18 eV. A carrier spreads over the cell, so this is a shallow, band-like level whose depth is mostly set by the cell's size, above all in the screened hybrid. In r²SCAN+rVV10 it moves by +0.06 eV from Γ to the zone's boundary.", "HSE06": 0.83, "screened hybrid": 0.86, "r²SCAN+rVV10": 0.59, "rev-vdW-DF2": 0.39}, {"member": "Mn_S", "note": "HSE06's gap is 2.18 eV. The defect overlaps its images, so this value depends on the cell's size. In r²SCAN+rVV10 it moves by +0.13 eV from Γ to the zone's boundary. In r²SCAN+rVV10 and r²SCAN+rVV10 with spin–orbit coupling a carrier spreads over the cell, unlike in HSE06.", "HSE06": 0.8, "screened hybrid": 0.81, "r²SCAN+rVV10": 0.57, "rev-vdW-DF2": 0.34}, {"member": "Fe_S", "note": "HSE06's gap is 2.18 eV. At the charge 0, r²SCAN+rVV10 has another shape or spin than HSE06, and rev-vdW-DF2 starts from that.", "HSE06": 0.82, "screened hybrid": 0.81, "r²SCAN+rVV10": 0.48}, {"member": "Co_S", "note": "HSE06's gap is 2.18 eV. A carrier spreads over the cell, so this is a shallow, band-like level whose depth is mostly set by the cell's size, above all in the screened hybrid. In r²SCAN+rVV10 it moves by +0.06 eV from Γ to the zone's boundary. At the charge 0 the same atoms were 0.6 eV lower as another defect, in r²SCAN+rVV10, which isn't counted.", "HSE06": 0.84, "screened hybrid": 0.87, "r²SCAN+rVV10": 0.6}, {"member": "Ni_S", "note": "HSE06's gap is 2.18 eV. At the charge +1 the same atoms were 0.4 eV lower as another defect, in r²SCAN+rVV10's rough search, which isn't counted.", "HSE06": 0.49, "screened hybrid": 0.11}, {"member": "Cu_S", "note": "HSE06's gap is 2.18 eV. A carrier spreads over the cell, so this is a shallow, band-like level whose depth is mostly set by the cell's size, above all in the screened hybrid. In r²SCAN+rVV10 it moves by +0.06 eV from Γ to the zone's boundary.", "HSE06": 0.84, "screened hybrid": 0.87, "r²SCAN+rVV10": 0.6, "rev-vdW-DF2": 0.41}, {"member": "Ga_S", "note": "HSE06's gap is 2.18 eV. A carrier spreads over the cell, so this is a shallow, band-like level whose depth is mostly set by the cell's size, above all in the screened hybrid. In r²SCAN+rVV10 it moves by +0.04 eV from Γ to the zone's boundary.", "HSE06": 0.84, "screened hybrid": 0.87, "r²SCAN+rVV10": 0.6, "rev-vdW-DF2": 0.41}, {"member": "Ge_S", "note": "HSE06's gap is 2.18 eV. A carrier spreads over the cell at one of the two charges, so this value depends on the cell's size. In r²SCAN+rVV10 it moves by -0.12 eV from Γ to the zone's boundary. In the screened hybrid the charge +1 is never the lowest (negative U).", "HSE06": 0.47, "screened hybrid": 0.22, "r²SCAN+rVV10": 0.37}, {"member": "As_S", "note": "HSE06's gap is 2.18 eV.", "HSE06": -0.22, "screened hybrid": -0.38, "r²SCAN+rVV10": -0.46, "rev-vdW-DF2": -0.37}, {"member": "Se_S", "note": "No such level was found in or near the gap, though a (+2/0) level was."}, {"member": "Br_S", "note": "HSE06's gap is 2.18 eV. A carrier spreads over the cell, so this is a shallow, band-like level whose depth is mostly set by the cell's size, above all in the screened hybrid. In r²SCAN+rVV10 it moves by +0.07 eV from Γ to the zone's boundary.", "HSE06": 0.81, "screened hybrid": 0.84, "r²SCAN+rVV10": 0.57, "rev-vdW-DF2": 0.38}, {"member": "Y_S", "note": "HSE06's gap is 2.18 eV. The defect overlaps its images, so this value depends on the cell's size. In r²SCAN+rVV10 it moves by +0.13 eV from Γ to the zone's boundary. In r²SCAN+rVV10, rev-vdW-DF2 and r²SCAN+rVV10 with spin–orbit coupling a carrier spreads over the cell, unlike in HSE06.", "HSE06": 0.76, "screened hybrid": 0.74, "r²SCAN+rVV10": 0.59, "rev-vdW-DF2": 0.35}, {"member": "Zr_S", "note": "HSE06's gap is 2.18 eV.", "HSE06": 0.57, "screened hybrid": 0.57, "r²SCAN+rVV10": 0.44, "rev-vdW-DF2": 0.24}, {"member": "Nb_S", "note": "HSE06's gap is 2.18 eV. At the charge +1, r²SCAN+rVV10 has another shape or spin than HSE06, and rev-vdW-DF2 starts from that.", "HSE06": 0.46, "screened hybrid": 0.4, "r²SCAN+rVV10": 0.3}, {"member": "Mo_S", "note": "HSE06's gap is 2.18 eV.", "HSE06": 0.48, "screened hybrid": 0.44, "r²SCAN+rVV10": 0.29, "rev-vdW-DF2": 0.12}, {"member": "Ru_S", "note": "HSE06's gap is 2.18 eV. At the charge 0, r²SCAN+rVV10 has another shape or spin than HSE06, and rev-vdW-DF2 starts from that. At the charge +1 the same atoms were 0.2 eV lower as another defect, in HSE06, which isn't counted."}, {"member": "Pd_S", "note": "HSE06's gap is 2.18 eV. In HSE06 the charge +1 is never the lowest (negative U).", "HSE06": -0.44, "screened hybrid": -0.54, "r²SCAN+rVV10": -0.59, "rev-vdW-DF2": -0.62}, {"member": "Ag_S", "note": "HSE06's gap is 2.18 eV. A carrier spreads over the cell, so this is a shallow, band-like level whose depth is mostly set by the cell's size, above all in the screened hybrid. In r²SCAN+rVV10 it moves by +0.06 eV from Γ to the zone's boundary.", "HSE06": 0.84, "screened hybrid": 0.87, "r²SCAN+rVV10": 0.6, "rev-vdW-DF2": 0.41}, {"member": "In_S", "note": "HSE06's gap is 2.18 eV. A carrier spreads over the cell, so this is a shallow, band-like level whose depth is mostly set by the cell's size, above all in the screened hybrid. In r²SCAN+rVV10 it moves by +0.04 eV from Γ to the zone's boundary.", "HSE06": 0.84, "screened hybrid": 0.87, "r²SCAN+rVV10": 0.6, "rev-vdW-DF2": 0.41}, {"member": "Sn_S", "note": "HSE06's gap is 2.18 eV. A carrier spreads over the cell at one of the two charges, so this value depends on the cell's size. In r²SCAN+rVV10 it moves by +0.07 eV from Γ to the zone's boundary. At the charge 0, r²SCAN+rVV10 has another shape or spin than HSE06, and rev-vdW-DF2 starts from that.", "HSE06": 0.75, "screened hybrid": 0.53, "r²SCAN+rVV10": 0.6, "rev-vdW-DF2": 0.41}, {"member": "Sb_S", "note": "HSE06's gap is 2.18 eV.", "HSE06": 0.08, "r²SCAN+rVV10": 0.02, "rev-vdW-DF2": -0.01}, {"member": "Te_S", "note": "HSE06's gap is 2.18 eV. The defect overlaps its images, so this value depends on the cell's size. In r²SCAN+rVV10 it moves by -0.19 eV from Γ to the zone's boundary. In HSE06 the charge +1 is never the lowest (negative U).", "HSE06": -0.93, "screened hybrid": -0.96, "r²SCAN+rVV10": -0.85, "rev-vdW-DF2": -0.69}, {"member": "I_S", "note": "HSE06's gap is 2.18 eV. A carrier spreads over the cell, so this is a shallow, band-like level whose depth is mostly set by the cell's size, above all in the screened hybrid. In r²SCAN+rVV10 it moves by +0.07 eV from Γ to the zone's boundary.", "HSE06": 0.8, "screened hybrid": 0.83, "r²SCAN+rVV10": 0.57, "rev-vdW-DF2": 0.38}, {"member": "La_S", "note": "HSE06's gap is 2.18 eV. In r²SCAN+rVV10, rev-vdW-DF2, r²SCAN+rVV10 with spin–orbit coupling and r²SCAN+rVV10 in VASP a carrier spreads over the cell, unlike in HSE06. At the charge +1, r²SCAN+rVV10 has another shape or spin than HSE06, and rev-vdW-DF2 starts from that. At the charge 0, r²SCAN+rVV10 has another shape or spin than HSE06, and rev-vdW-DF2 starts from that.", "HSE06": 0.8, "screened hybrid": 0.81, "r²SCAN+rVV10": 0.59, "rev-vdW-DF2": 0.36}, {"member": "Hf_S", "note": "HSE06's gap is 2.18 eV.", "HSE06": 0.56, "screened hybrid": 0.57, "r²SCAN+rVV10": 0.43, "rev-vdW-DF2": 0.21}, {"member": "Ta_S", "note": "HSE06's gap is 2.18 eV.", "HSE06": 0.61, "r²SCAN+rVV10": 0.35, "rev-vdW-DF2": 0.23}, {"member": "W_S", "note": "HSE06's gap is 2.18 eV.", "HSE06": 0.57, "screened hybrid": 0.56, "r²SCAN+rVV10": 0.43, "rev-vdW-DF2": 0.2}, {"member": "Re_S", "note": "HSE06's gap is 2.18 eV.", "HSE06": 0.39, "screened hybrid": 0.35, "r²SCAN+rVV10": 0.2, "rev-vdW-DF2": -0.04}, {"member": "Pt_S", "note": "No such level was found in or near the gap, though a (+2/0) level was."}, {"member": "Au_S", "note": "HSE06's gap is 2.18 eV. A carrier spreads over the cell, so this is a shallow, band-like level whose depth is mostly set by the cell's size, above all in the screened hybrid. In r²SCAN+rVV10 it moves by +0.06 eV from Γ to the zone's boundary.", "HSE06": 0.84, "screened hybrid": 0.87, "r²SCAN+rVV10": 0.6, "rev-vdW-DF2": 0.41}, {"member": "Pb_S", "note": "HSE06's gap is 2.18 eV. A carrier spreads over the cell, so this is a shallow, band-like level whose depth is mostly set by the cell's size, above all in the screened hybrid. In r²SCAN+rVV10 it moves by +0.04 eV from Γ to the zone's boundary.", "HSE06": 0.83, "screened hybrid": 0.86, "r²SCAN+rVV10": 0.59, "rev-vdW-DF2": 0.4}, {"member": "Bi_S", "note": "HSE06's gap is 2.18 eV.", "HSE06": 0.3, "screened hybrid": 0.28, "r²SCAN+rVV10": 0.24, "rev-vdW-DF2": 0.16}]}, {"quantity": "the (0/-1) level, in eV above the middle of each method's own gap", "methods_and_checks": ["Plane-wave DFT in our DFT code, of single defects or pairs in free-standing monolayers, in cells of 72 to 252 sites at Γ, with no spin–orbit coupling. Each charge's lowest shape and spin was searched for, and charged cells are corrected to a lone defect. HSE06, r²SCAN+rVV10 and rev-vdW-DF2 are relaxed on their own lattices. The screened hybrid, whose exact exchange follows the sheet's screening, is a single point on HSE06's structure. X_Y is X on a site of Y, v a vacancy, ad an adatom and i an interstitial. The levels missed their lab check, by about 15% of the gap against 12 that were measured on substrates, and ordered those no better than chance. HSE06's type of doping was right in 24 of 26 cases. No formation energy was checked against a measurement."], "members": [{"member": "v_S", "note": "No such level was found in or near the gap."}, {"member": "H_S", "note": "No such level was found in or near the gap."}, {"member": "B_S", "note": "HSE06's gap is 2.18 eV. A carrier spreads over the cell at one of the two charges, so this value depends on the cell's size. In r²SCAN+rVV10 it moves by -0.17 eV from Γ to the zone's boundary. At the charge -1, r²SCAN+rVV10 has another shape or spin than HSE06, and rev-vdW-DF2 starts from that. In HSE06 the charge -1 is never the lowest (negative U).", "HSE06": 1.11, "screened hybrid": 0.95, "r²SCAN+rVV10": 0.94, "rev-vdW-DF2": 1.16}, {"member": "C_S", "note": "HSE06's gap is 2.18 eV. At the charge 0 the same atoms were 0.1 eV lower as another defect, in HSE06, which isn't counted. In HSE06 the charge -1 is never the lowest (negative U).", "HSE06": 0.28, "screened hybrid": 0.1, "r²SCAN+rVV10": 0.04, "rev-vdW-DF2": 0.16}, {"member": "N_S", "note": "HSE06's gap is 2.18 eV. A carrier spreads over the cell, so this is a shallow, band-like level whose depth is mostly set by the cell's size, above all in the screened hybrid. In r²SCAN+rVV10 it moves by -0.18 eV from Γ to the zone's boundary.", "HSE06": -0.85, "screened hybrid": -0.88, "r²SCAN+rVV10": -0.61, "rev-vdW-DF2": -0.41}, {"member": "O_S", "note": "No such level was found in or near the gap."}, {"member": "F_S", "note": "No such level was found in or near the gap."}, {"member": "Na_S", "note": "No such level was found in or near the gap."}, {"member": "Al_S", "note": "HSE06's gap is 2.18 eV. A carrier spreads over the cell at one of the two charges, so this value depends on the cell's size. At the charge -1 the carrier is lower when spread over the cell in HSE06, where a higher state that holds it is counted.", "HSE06": 1.5, "screened hybrid": 1.29}, {"member": "Si_S", "note": "HSE06's gap is 2.18 eV. At the charge 0, r²SCAN+rVV10 has another shape or spin than HSE06, and rev-vdW-DF2 starts from that.", "HSE06": 0.67, "r²SCAN+rVV10": 0.48}, {"member": "P_S", "note": "HSE06's gap is 2.18 eV. In rev-vdW-DF2 a carrier spreads over the cell, unlike in HSE06. In HSE06 the charge 0 is never the lowest (negative U).", "HSE06": -0.29, "screened hybrid": -0.31, "r²SCAN+rVV10": -0.35, "rev-vdW-DF2": -0.32}, {"member": "Cl_S", "note": "No such level was found in or near the gap."}, {"member": "Ti_S", "note": "HSE06's gap is 2.18 eV. At the charge 0 the same atoms were 0.5 eV lower as another defect, in HSE06, which isn't counted.", "HSE06": 1.17, "screened hybrid": 1.18, "rev-vdW-DF2": 0.7}, {"member": "V_S", "note": "HSE06's gap is 2.18 eV. A carrier spreads over the cell at one of the two charges, so this value depends on the cell's size.", "HSE06": 1.5, "screened hybrid": 1.33}, {"member": "Cr_S", "note": "No such level was found in or near the gap."}, {"member": "Mn_S", "note": "HSE06's gap is 2.18 eV. The defect overlaps its images, so this value depends on the cell's size.", "HSE06": 1.2, "screened hybrid": 1.18}, {"member": "Fe_S", "note": "No such level was found in or near the gap."}, {"member": "Co_S", "note": "HSE06's gap is 2.18 eV. A carrier spreads over the cell at one of the two charges, so this value depends on the cell's size. In r²SCAN+rVV10 it moves by -0.06 eV from Γ to the zone's boundary. At the charge 0 the same atoms were 0.6 eV lower as another defect, in r²SCAN+rVV10, which isn't counted.", "HSE06": 1.51, "screened hybrid": 1.17, "r²SCAN+rVV10": 0.79}, {"member": "Ni_S", "note": "No such level was found in or near the gap."}, {"member": "Cu_S", "note": "No such level was found in or near the gap."}, {"member": "Ga_S", "note": "HSE06's gap is 2.18 eV. A carrier spreads over the cell at one of the two charges, so this value depends on the cell's size. In r²SCAN+rVV10 it moves by -0.13 eV from Γ to the zone's boundary. At the charge -1 the carrier is lower when spread over the cell in HSE06, where a higher state that holds it is counted.", "HSE06": 1.53, "screened hybrid": 1.25, "r²SCAN+rVV10": 1.34}, {"member": "Ge_S", "note": "HSE06's gap is 2.18 eV.", "HSE06": 0.77, "screened hybrid": 0.7, "r²SCAN+rVV10": 0.65, "rev-vdW-DF2": 0.58}, {"member": "As_S", "note": "HSE06's gap is 2.18 eV.", "HSE06": -0.17, "screened hybrid": -0.22, "r²SCAN+rVV10": -0.21, "rev-vdW-DF2": -0.17}, {"member": "Se_S", "note": "No such level was found in or near the gap."}, {"member": "Br_S", "note": "No such level was found in or near the gap."}, {"member": "Y_S", "note": "HSE06's gap is 2.18 eV. In r²SCAN+rVV10 and r²SCAN+rVV10 with spin–orbit coupling a carrier spreads over the cell, unlike in HSE06. At the charge -1, r²SCAN+rVV10 has another shape or spin than HSE06, and rev-vdW-DF2 starts from that.", "HSE06": 1.14, "screened hybrid": 1.13, "r²SCAN+rVV10": 0.98}, {"member": "Zr_S", "note": "HSE06's gap is 2.18 eV. The defect overlaps its images, so this value depends on the cell's size. In r²SCAN+rVV10 it moves by +0.14 eV from Γ to the zone's boundary.", "HSE06": 1.02, "screened hybrid": 1.05, "r²SCAN+rVV10": 0.88, "rev-vdW-DF2": 0.58}, {"member": "Nb_S", "note": "HSE06's gap is 2.18 eV.", "HSE06": 0.89, "screened hybrid": 0.88, "r²SCAN+rVV10": 0.78, "rev-vdW-DF2": 0.58}, {"member": "Mo_S", "note": "HSE06's gap is 2.18 eV.", "HSE06": 1.2, "screened hybrid": 1.18, "r²SCAN+rVV10": 0.97}, {"member": "Ru_S", "note": "HSE06's gap is 2.18 eV. At the charge 0, r²SCAN+rVV10 has another shape or spin than HSE06, and rev-vdW-DF2 starts from that.", "HSE06": 0.78, "screened hybrid": 0.67, "r²SCAN+rVV10": 0.56, "rev-vdW-DF2": 0.44}, {"member": "Pd_S", "note": "No such level was found in or near the gap."}, {"member": "Ag_S", "note": "No such level was found in or near the gap."}, {"member": "In_S", "note": "No such level was found in or near the gap."}, {"member": "Sn_S", "note": "HSE06's gap is 2.18 eV. The defect overlaps its images, so this value depends on the cell's size. In r²SCAN+rVV10 it moves by -0.30 eV from Γ to the zone's boundary. In r²SCAN+rVV10 and r²SCAN+rVV10 with spin–orbit coupling a carrier spreads over the cell, unlike in HSE06. At the charge 0, r²SCAN+rVV10 has another shape or spin than HSE06, and rev-vdW-DF2 starts from that. At the charge -1 the carrier is lower when spread over the cell in r²SCAN+rVV10, where a higher state that holds it is counted.", "HSE06": 1.18, "screened hybrid": 1.13, "r²SCAN+rVV10": 1.14}, {"member": "Sb_S", "note": "HSE06's gap is 2.18 eV.", "HSE06": 0.37, "screened hybrid": 0.33, "r²SCAN+rVV10": 0.32, "rev-vdW-DF2": 0.27}, {"member": "Te_S", "note": "No such level was found in or near the gap."}, {"member": "I_S", "note": "No such level was found in or near the gap."}, {"member": "La_S", "note": "HSE06's gap is 2.18 eV. The defect overlaps its images, so this value depends on the cell's size. At the charge 0, r²SCAN+rVV10 has another shape or spin than HSE06, and rev-vdW-DF2 starts from that.", "HSE06": 1.16, "screened hybrid": 1.15}, {"member": "Hf_S", "note": "HSE06's gap is 2.18 eV.", "HSE06": 1.03, "screened hybrid": 1.02, "r²SCAN+rVV10": 0.89, "rev-vdW-DF2": 0.74}, {"member": "Ta_S", "note": "HSE06's gap is 2.18 eV.", "HSE06": 0.87, "screened hybrid": 0.86, "r²SCAN+rVV10": 0.78, "rev-vdW-DF2": 0.6}, {"member": "W_S", "note": "HSE06's gap is 2.18 eV.", "HSE06": 1.16, "screened hybrid": 1.06, "r²SCAN+rVV10": 0.89, "rev-vdW-DF2": 0.78}, {"member": "Re_S", "note": "HSE06's gap is 2.18 eV.", "HSE06": 0.72, "screened hybrid": 0.65, "r²SCAN+rVV10": 0.65, "rev-vdW-DF2": 0.6}, {"member": "Pt_S", "note": "No such level was found in or near the gap."}, {"member": "Au_S", "note": "No such level was found in or near the gap."}, {"member": "Pb_S", "note": "No such level was found in or near the gap."}, {"member": "Bi_S", "note": "HSE06's gap is 2.18 eV.", "HSE06": 0.63, "screened hybrid": 0.61, "r²SCAN+rVV10": 0.58, "rev-vdW-DF2": 0.5}]}]}